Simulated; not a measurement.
{"formula": "Pb2Nb2O3(SeO3)4", "space_group": "C2/c", "property": "the gap in a hybrid that is tuned to an exact condition in this crystal", "method": {"name": "an optimally tuned hybrid, starting from the crystal as relaxed in r²SCAN", "program": "Our DFT code; Quantum ESPRESSO 7.5 and the patched development version 8.0dev_s227 for the tuning; Wannier90 4.0.3", "run_in": "an optimally tuned hybrid with spin–orbit coupling", "in_general": "It is a PBE-based variant of Wing et al.'s hybrid (arXiv:2012.03278). Exact exchange has a share 1/ε∞ at long range. At short range it is tuned until removing an electron from a valence Wannier function costs its level's depth. Elements beyond Ni bring spin–orbit coupling. On 16 simple solids' measured cells, ours missed measured gaps by 0.13 eV on average, 0.4 at worst, allowing for omitted zero-point motion. Quantum ESPRESSO gives the energies, Wannier90 the function, pydefect the images' term and our DFT code the bands. Our own scripts find the share and the function's level and spread, and take spin–orbit coupling and off-mesh edges from a simpler hybrid.", "caveats": ["With r²SCAN's permittivity in place of a hybrid's, this version's gaps lay 0.1 eV under the published method's on average in 16 solids, and 0.3 eV under at most."]}, "notes": ["The crystal as relaxed in r²SCAN was calculated, with no atom moved, in a hybrid based on PBE whose share of exact exchange changes smoothly with the distance between electrons, from one value to another, and is half-way at 1.3 Å. That distance, set by a range parameter of 0.2 per bohr, is held fixed. Quantum ESPRESSO and Wannier90 tuned the share, and our DFT code gave the bands.", "None of the solids behind this hybrid's stated error has an element beyond Ba, so its error here may be larger."], "structure": {"cell": {"a": 26.686, "b": 7.062, "c": 7.706, "beta": 94.37}, "sites": [["Pb", "8f", 0.2033, 0.1111, 0.3125], ["Nb", "8f", 0.071, 0.492, 0.2385], ["Se", "8f", 0.0797, 0.0754, 0.5147], ["Se", "8f", 0.1888, 0.3911, 0.9384], ["O", "4e", 0, 0.4974, 0.25], ["O", "8f", 0.0747, 0.2286, 0.6891], ["O", "8f", 0.0754, 0.2236, 0.3363], ["O", "8f", 0.0753, 0.4259, 0.0149], ["O", "8f", 0.1407, 0.0221, 0.5307], ["O", "8f", 0.1485, 0.4957, 0.2866], ["O", "8f", 0.217, 0.2343, 0.813], ["O", "8f", 0.2339, 0.4373, 0.4515]], "relaxed_in": "r²SCAN", "starting_structure": "a measured one from the Crystallography Open Database"}, "values": {"band_gap_by_the_optimally_tuned_hybrid_in_eV": 4.48, "excess_of_the_least_direct_gap_over_the_band_gap_by_the_optimally_tuned_hybrid_in_eV": 0.03, "tuned_share_of_exact_exchange_at_short_range_in_%": 24.3, "spread_of_the_Wannier_function_that_it's_tuned_on_in_Å²": 1.0}, "notes_on_the_results": {"notes": ["At long range the share is 24.0%, the inverse of the electronic permittivity, which by perturbation theory in r²SCAN is 4.17, the mean of the principal values 3.99, 4.21 and 4.31.", "The share at short range was tuned on a Wannier function of the topmost isolated valence bands (47 per formula unit). Of the functions nearest to O, which make up 79% of the levels near the valence top, it had the highest mean level in a first trial. Its centre is at O, and its spread is 1.00 Å².", "In exact theory, taking an electron out of the highest filled level costs just that level's depth. A solid's bands are too spread out to show whether a hybrid obeys this, so it is asked of the function. In a cell of 92 atoms, with 0.43 eV added for the hole's periodic images, taking the electron out cost 0.02 eV more than the depth at a share of 24%, and 0.26 eV less than the depth at a share of 30%. A straight line through those gives the tuned share, 24.3%. An error of a tenth in the images' term would move that by 0.9 points.", "Band gap in the tuned hybrid, with spin–orbit coupling: 4.48 eV, indirect, from a point near k = (0.56, 0.4, −0.15) to a point near k = (0.04, 0.21, 0). At their nearest, the two edges' k-points lie 0.23 Å⁻¹ apart. The least direct gap is 4.51 eV, at a point near k = (0.13, 0.37, −0.08). Without the coupling the band gap is 4.52 eV. Here k is in the reciprocal axes of the conventional cell."]}, "run_times": {"this_calculation": ["Our DFT code, r²SCAN DFPT permittivity and Born charges with their ground state (46 atoms, 15 k-points, further k-points of its own for the field's response): 79 s on 16 vCPUs (AMD EPYC).", "pydefect, image-charge correction: 2 s on 4 vCPUs (Intel Xeon).", "Our DFT code, PBE-based global hybrid single point with band energies (46 atoms, 9 k-points, bands at 9 k-points): 4.3 min on 32 vCPUs (AMD EPYC).", "Our DFT code, range-separated hybrid single point (46 atoms, 9 k-points): 2.0 min on 16 vCPUs (AMD EPYC).", "Our DFT code, r²SCAN+SOC single point with band energies (46 atoms, 9 k-points, with a search for the band edges over many further k-points): 1.7 min on 16 vCPUs (Intel Xeon).", "Our DFT code, PBE-based global hybrid+SOC single point with band energies (46 atoms, 9 k-points, bands at 5 k-points): 17 min on 32 vCPUs (AMD EPYC)."]}}